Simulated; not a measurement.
{"formula": "TiNbAl2", "space_group": "P4/mmm", "property": "Bader charges", "method": {"name": "r²SCAN, with Bader's analysis of the density", "program": "our DFT code", "known_error": "In our tests on over 100 crystals, our DFT code's and VASP's mean charges of an element differed by 0.01 e in the median, and by about 0.3 e at most, in perchlorates, where our DFT code's match a calculation with all the electrons."}, "notes": ["A Bader charge is not an oxidation state: in a salt it's usually smaller, and in an alloy it also counts how the atoms share the space.", "Our own script averages the atoms' charges, and gives any maximum of the density on a bond between two like atoms of a non-metal or metalloid to those atoms.", "Electrons between the atoms, as in an electride, count as an atom's unless the density has a maximum there."], "structure": {"cell": {"a": 3.984, "c": 4.102}, "sites": [["Ti", "1a", 0, 0, 0], ["Nb", "1c", 0.5, 0.5, 0], ["Al", "2e", 0, 0.5, 0.5]], "relaxed_in": "r²SCAN", "starting_structure": "a calculated one from the Alexandria database"}, "values": {"mean_charges_e": {"Ti": 1.01, "Nb": -0.31, "Al": -0.35}, "mean_basin_volumes_Å3": {"Ti": 11.6, "Nb": 20.1, "Al": 16.7}}, "ground_state": {"method": "r²SCAN", "program": "our DFT code", "energy_above_hull_meV_per_atom": 0, "magnetic_order": "none"}, "run_times": {"this_property": ["Our DFT code, r²SCAN single point with Bader charges (4 atoms, 3,168 k-points): 27 s on 4 vCPUs (AMD EPYC)."]}}